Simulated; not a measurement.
{"formula": "Sr2MgSn8", "space_group": "P4/mmm", "property": "Mössbauer parameters", "of": {"nucleus": "119Sn"}, "method": {"name": "r²SCAN", "program": "dft", "known_error": "In our tests its isomer shifts missed 27 measured ones by 0.12 mm/s on average, and its splittings were typically a quarter off, and too large for tin(II)."}, "notes": ["The parameters are for atoms at rest. Velocities are for the γ ray of 23.87 keV. The splitting has the sign of eQVzz, for the excited level's tabulated quadrupole moment Q of −132 mb (Stone, IAEA, INDC(NDS)-0833, 2021). A site's number counts its element's sites in the structure's order.", "The isomer shift is against CaSnO₃ or SnO₂, from the density at the nucleus by a straight line that is fitted to the measured shifts of 27 sites. How well it ranks similar crystals hasn't been tested.", "Spin–orbit coupling is left out, which can move the gradients at and beside Sn. In our tests it moved some heavy elements' by next to nothing, and Bi's in Bi₂Se₃ by over half.", "The remaining notes are on the crystal's structure and ground state.", "r²SCAN puts grey tin, the reference for Sn, about 0.1 eV per atom too far below white tin, the metal (against the real difference in Mehl et al., arXiv:2010.07168). So a metal's formation energy can be about 0.1 eV too high for each Sn atom, as our fit to measured intermetallics also finds, with a wide scatter. That changes its energy above the hull only where elemental Sn is a competing phase."], "values": {"sites": {"Sn1": {"isomer_shift_mm_per_s": 2.61, "quadrupole_splitting_mm_per_s": -1.05, "Vzz_1e21_V_per_m2": 12.5, "asymmetry": 0.22, "Vzz_axis": "at right angles to c"}, "Sn2": {"isomer_shift_mm_per_s": 2.66, "quadrupole_splitting_mm_per_s": -1.18, "Vzz_1e21_V_per_m2": 14.2, "asymmetry": 0, "Vzz_axis": "along c"}, "Sn3": {"isomer_shift_mm_per_s": 2.6, "quadrupole_splitting_mm_per_s": -1.32, "Vzz_1e21_V_per_m2": 15.4, "asymmetry": 0.44, "Vzz_axis": "at right angles to c"}}, "mean_isomer_shift_mm_per_s": 2.62}, "structure": {"cell": {"a": 4.915, "c": 12.883}, "sites": [["Sr", "2g", 0, 0, 0.3105], ["Mg", "1a", 0, 0, 0], ["Sn", "2e", 0, 0.5, 0.5], ["Sn", "2h", 0.5, 0.5, 0.3224], ["Sn", "4i", 0, 0.5, 0.1271]], "relaxed_in": "r²SCAN", "starting_structure": "a calculated one from the Alexandria database"}, "ground_state": {"method": "r²SCAN", "program": "dft", "energy_above_hull_meV_per_atom": 127, "magnetic_order": "none"}, "notes_on_the_results": {"notes": ["At Sn1, a coarser mesh of k-points changes the quadrupole splitting by 0.07 mm/s.", "By Löwdin's projections, Sn1's valence shell holds 1.53 s and 2.45 p electrons, of which the p orbital along the axis of Vzz holds 0.71 electrons, and the two across it 0.87 each on average; Sn2's valence shell holds 1.55 s and 2.41 p electrons, of which the p orbital along the axis of Vzz holds 0.68 electrons, and the two across it 0.86 each on average; Sn3's valence shell holds 1.62 s and 2.68 p electrons, of which the p orbital along the axis of Vzz holds 0.75 electrons, and the two across it 0.97 each on average. These counts move charge from anions to cations, so they compare only between sites with like neighbours, and to about 0.03 electron. In our tests such counts followed large changes of a gradient, but not always those of about 10%. In a few test crystals an s electron was worth about +3.6 mm/s of shift, and a p electron −0.4."]}, "run_times": {"this_property": ["r²SCAN single point with electric field gradients (11 atoms, 588 k-points): 12 s on 16 vCPUs (AMD EPYC).", "r²SCAN single point with electric field gradients (11 atoms, 294 k-points): 18 s on 4 vCPUs (AMD EPYC).", "r²SCAN single point (11 atoms, 294 k-points): 28 s on 4 vCPUs (AMD EPYC).", "Together these used 6.3 vCPU-minutes."]}}